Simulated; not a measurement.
{"formula": "Tm2Ti2O7", "space_group": "Fd-3m", "property": "point defect", "of": {"defect": "interstitial Tm"}, "method": {"name": "HSE06 supercell at one k-point, with the atoms held where r²SCAN left them after a search in PBEsol, and corrected for its size, with the 4f electrons of Tm held in the core, as many as Tm³⁺ has", "program": "VASP 6.6.1, with our DFT code for the band gap and the permittivities, and pydefect 0.10.1 for the correction", "known_error": "This sort of defect wasn't checked systematically, but donors' levels deeper than 0.1 eV were 0.3 eV from measured ones on average, and anion vacancies' 0.5 eV; any level at which the 4f shell of Tm gains or loses an electron is missing, and so is any charge that needs one."}, "notes": ["Each charge's spin was chosen at a k-point that splits degenerate levels, and in PBEsol unless another came close there, so a higher one may be the true one. Only its likeliest places were calculated, so a lower one may have been missed. Only the nearest neighbours are listed, so longer bonds may be left out.", "The remaining notes are on the crystal's structure and ground state.", "A real form can lie above another if it is made at high pressure or temperature. DFT can also misrank two forms, as r²SCAN puts rutile above anatase, and hcp Co above bcc.", "Tm is calculated as trivalent, with its 4f electrons held in the core, so their moment and levels are left out. Its PAW file is pslibrary's, regenerated with an added f projector that was set by agreement with VASP.", "Tm's empty 4f level may really lie below the conduction band, and narrow the gap.", "The gap in r²SCAN is usually too narrow, unless a real 4f level lies inside it."], "caution": "Some of these results are doubtful; see the notes after them.", "structure": {"origin_choice": 2, "cell": {"a": 9.996}, "sites": [["Tm", "16c", 0, 0, 0], ["Ti", "16d", 0.5, 0.5, 0.5], ["O", "8a", 0.125, 0.125, 0.125], ["O", "48f", 0.4176, 0.125, 0.125]], "relaxed_in": "r²SCAN", "starting_structure": "a calculated one from the Materials Project"}, "values": {"host_band_gap_eV": 4.41, "stable_charges": null, "transition_levels": [{"charges": "+3/+2", "above_valence_band_eV": 3.71, "below_conduction_band_eV": 0.7}, {"charges": "+2/+1", "above_valence_band_eV": 3.74, "below_conduction_band_eV": 0.67}, {"charges": "+1/0", "above_valence_band_eV": null, "below_conduction_band_eV": null}]}, "ground_state": {"method": "r²SCAN", "program": "our DFT code", "energy_above_hull_meV_per_atom": 16, "magnetic_order_without_4f_moments": "none"}, "notes_on_the_results": {"notes": ["Charges from +3 to +1 were calculated, in a supercell of 88 atoms whose images lie 10.0 Å apart. There, at one mean-value k-point, away from Γ, VASP relaxed nine defect structures with PBEsol, and then, with r²SCAN, the best at each charge that the defect held. A relaxation stops, often at its first step in the second functional, once it is predicted to gain under 4 meV more in the first or 8 meV in the second, and that gain is counted. One that runs out of steps may have up to 50 meV left. The size correction (after Kumagai and Oba) uses a static permittivity of over 200.", "VASP then ran HSE06 on four of the defect's structures and on the perfect cell, with the atoms held. Those are the states that were stable in r²SCAN or might become so, and the hybrid hasn't tested any other charge. The valence-band top is the perfect cell's highest level, moved by r²SCAN's step from its k-point to the true top, and the gap of 4.4 eV is HSE06's by our DFT code. The 4f electrons of Tm are held in the core, so any band edge, level or trapping that they would bring is left out.", "The study in r²SCAN has these doubts. No charge more negative than +1 was calculated. The defect may rearrange again to take more carriers, so which of those are stable isn't known. The hybrid ran only on its structures, so a level beside a charge of 0 isn't settled here either.", "As the Fermi level rises through the gap, the defect's charge seems to go from +3 to +2, then +1, then 0. (+3/+2) lies 3.71 eV above the valence-band top and 0.70 eV below the conduction-band bottom. (+2/+1) lies 3.74 eV above the valence-band top and 0.67 eV below the conduction-band bottom. (+1/0) isn't settled: at a charge of 0, its electron might trap itself in so polar a crystal, and no distortion that would trap it was calculated. It isn't known whether the defect can turn negative.", "Counting from the valence-band top, the study from r²SCAN's energies, in the same gap, has (+3/+1) at 3.60 eV; (+1/0) not settled. Not all of that study's levels are settled.", "At a charge of +3, it has 7 O at 2.13 to 2.25 Å. At a charge of +2, with one unpaired electron and 79% of the atoms' spin on one Ti, it has 7 O at 2.14 to 2.24 Å. At a charge of +1, it has 7 O at 2.13 to 2.26 Å.", "At a charge of +2, HSE06 leaves a force of 0.7 eV/Å, net of any in the perfect cell, on an atom, so that state might gain up to some tenths of an eV by relaxing.", "The charge +2 is stable by only 0.02 eV, which is within this method's error, so it may not be stable at all. In such a compound of Ti, HSE06's gap may be too wide as well as too narrow, and the levels' depths err with it.", "The remaining notes are on the crystal's structure and ground state.", "The crystal lies 16 meV per atom above another structure of this formula, one from the Materials Project in space group P2_1."]}, "run_times": {"this_property": ["Our DFT code, r²SCAN single point (22 atoms, 4×4×4 k-mesh): 8 s on 4 vCPUs (AMD EPYC).", "Our DFT code, HSE06 single point with band energies (22 atoms, 3×3×3 k-mesh, bands at 1 k-point): 32 s on 16 vCPUs (AMD EPYC).", "Our DFT code, r²SCAN single point with band energies (22 atoms, 4×4×4 k-mesh, bands at 4 k-points): 5 s on 4 vCPUs (AMD EPYC).", "Our DFT code, r²SCAN DFPT Γ-point phonons, permittivity and Born charges with their ground state (22 atoms, 4×4×4 k-mesh, 6×6×6 k-mesh for the field's response in a reduced basis): 6.0 min on 16 vCPUs (AMD EPYC).", "pydefect, finite-size charge corrections, 20 runs: 2 to 7 s each on 4 vCPUs, summing to 61 s.", "Its runs, timed or not, include those on the perfect crystal, and the semilocal search for the defect's structures."]}}